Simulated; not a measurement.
{"step": "Ni(Me-amd)* + H* → Ni* + HMe-amd*", "abbreviations": {"HMe-amd": "N,N'-dimethylacetamidine, C4H10N2", "Me-amd": "N,N'-dimethylacetamidinate, C4H9N2"}, "face": "NiAl(100)", "about": "Part of a network of reactions for the thermal atomic layer deposition of NiAl on itself. The slab was cut from the crystal at rev-vdW-DF2's lattice (a = 2.881 Å), and is 8.6 Å thick, with its lowest 57% of atoms held and Al outermost. In rev-vdW-DF2 its surface energy is 26% above that of the lowest face that was tried, (110), at chemical potentials midway between those of the film's equilibria with its two neighbouring solids. In rev-vdW-DF2's tests of this slab with Cl, CO and an adatom, a finer k-mesh than the energies' moved an energy of adsorption by up to 0.02 eV (1.4%), a wider cell (where the site was the same) by 0.007 eV (0.4%), and more held layers by 0.03 eV (1.9%), where the percentages are of those energies' mean size.", "method": "Plane-wave PAW DFT in our DFT code. rev-vdW-DF2 made the structures and vibrations, from starts that learned potentials proposed, and r²SCAN+rVV10, optB88-vdW and RPBE are single points on those structures. optB88-vdW is close kin to rev-vdW-DF2, so their agreement shows little, and RPBE has no dispersion, so it binds large fragments too weakly. A star marks what is adsorbed. Each fragment is alone in its cell on a clean face, where a film that grows is crowded and rough. Energies are electronic, with no zero-point energy unless they say so. The slab is Al48Ni36, with its lowest 48 atoms held, in a cell of 1.00 nm² by 27.5 Å, with a dipole correction. Its k-mesh is 2×2 shifted for structures and 3×3 shifted for energies, which are extrapolated from a Gaussian smearing of 0.2 eV. Each energy had a search for lower electronic states. rev-vdW-DF2's also tested for a magnet, and the other methods have spin only where it found one. Wavenumbers are with the slab held still, so by the reduced mass the stretch of a bond to one of its atoms is too low, by up to about half where that atom is much the lighter. Reactants and products are each at their lowest found, and apart, from runs that aren't among those timed here. Atoms count as bonded within 1.22 times the sum of their covalent radii plus 0.1 Å, and hollows of different stacking aren't told apart.", "search": "The learned potential PET-MAD began 64 scans, and refined the lowest, which it also tried at 24 other places. Another learned potential climbed from 32 copies of the lowest tops. DFT tried 2 of the lowest paths, and a lower one may exist. Moves between sites and conformers are taken to be faster than the step. One calculator jumped between all these structures, which is the likely cause of any warning on its trajectory's energy.", "known_errors": ["Against 15 barriers of small molecules on Ru, Rh, Ir and NiAl, derived from measurements (three are those of functionals that match molecular beams, one of them RPBE), the mean absolute error was 0.41 eV (46% of the mean size) in rev-vdW-DF2, 0.50 (55%) in r²SCAN+rVV10, 0.35 (39%) in optB88-vdW and 0.16 (18%) in RPBE. On average rev-vdW-DF2 put the 7 from the gas 0.56 eV (77%) too low, the 5 splittings on the surface 0.29 eV (31%) too low and the 3 recombinations 0.28 eV (22%) too high. In rev-vdW-DF2, 29 differences between them of over 0.2 eV (0.87 on average) were 58% off, and 86% had the right sign. So rev-vdW-DF2 missed our pass mark (0.2 eV and 25%, with differences under 50% off and 85% right in sign). RPBE met it. Trends between faces are barely tested. No measured case had a halogen, a precursor or a large ligand, or was on Mo or a silicide.", "In all 26 whole reactions that were checked against tabulated enthalpies (of metal halides, carbonyls and RuO₄), all four methods put the way from the gaseous precursor to the film too far uphill, by a mean 1.6 to 1.9 eV a molecule (47% to 57% of the mean size). Their spread doesn't show this error, and how it's shared among the steps is unknown.", "A random 162 steps were searched again on PET-MAD alone, about three times as hard and from another seed. In rev-vdW-DF2 its top was over 0.1 eV lower (about 14% of a typical barrier) in 24, and that much higher in 11. Only 10 of the lower ones were converged saddles that lead to the products, and those were at most 0.5 eV lower.", "As a test of the program alone, VASP made r²SCAN+rVV10 single points on the same structures for 1099 steps of smaller fragments without spin. Its barriers differed from our DFT code's by a mean 0.004 eV (0.6% of their mean size), and by at most 0.03."], "outcome": "The top is a saddle that was converged on DFT's forces, with a negative curvature along its mode. DFT relaxations from its two sides gave the structures before and after it. Those could stop at 0.05 eV/Å, so either may be a shelf and no true minimum.", "top_above_the_reactants_eV": {"rev-vdW-DF2": 1.41, "r²SCAN+rVV10": 1.45, "optB88-vdW": 1.51, "RPBE": 1.5, "range": "0.10 eV, 7% of their mean size (0.10 eV without RPBE)"}, "reaction_energy_eV": {"rev-vdW-DF2": 0.07, "r²SCAN+rVV10": 0.12, "optB88-vdW": 0.11, "RPBE": -0.1, "range": "0.22 eV, of values near zero (0.05 eV without RPBE)", "signs": "differ, but only by RPBE's"}, "rates": {"about": "By transition-state theory, at kT/h over the highest in free energy of the top and the two sides, with no tunnelling, diffusion or count of equivalent paths. Where two fragments meet, a constant is per site, and is to be multiplied by both coverages. The adsorbate's atoms vibrate harmonically on a rigid slab, with imaginary modes and those under 50 cm⁻¹ raised to that, which understates the entropy of what is loosely bound.", "°C": [200, 300, 400], "forward": {"rev-vdW-DF2_zero_point_change_to_the_top_eV": -0.01, "rev-vdW-DF2_prefactor_over_the_top_at_300_°C_per_s": "6.5e+12", "log10_rate_constant_per_s": {"rev-vdW-DF2": [-2.1, 0.5, 2.4], "r²SCAN+rVV10": [-2.5, 0.2, 2.1], "optB88-vdW": [-3.2, -0.4, 1.6], "RPBE": [-3.1, -0.3, 1.7], "range": [1.1, 0.9, 0.8], "range_without_RPBE": [1.1, 0.9, 0.8]}}, "backward": {"rev-vdW-DF2_zero_point_change_to_the_top_eV": -0.2, "rev-vdW-DF2_prefactor_over_the_top_at_300_°C_per_s": "6.7e+12", "log10_rate_constant_per_s": {"rev-vdW-DF2": [0.5, 2.7, 4.3], "r²SCAN+rVV10": [0.7, 2.8, 4.4], "optB88-vdW": [-0.1, 2.2, 3.9], "RPBE": [-2.2, 0.5, 2.4], "range": [2.9, 2.3, 2.0], "range_without_RPBE": [0.8, 0.6, 0.5]}}}, "in_rev-vdW-DF2": {"apart": {"Ni(Me-amd)*": "Ni to 4 Al and 1 Ni; N to 1 Al; C to 1 Al; N to 2 Al", "H*": "H to 1 Al", "Ni*": "Ni to 4 Al", "HMe-amd*": "N to 2 Al; C to 1 Al; N to 1 Al"}, "along_the_path": {"before": {"eV_against_the_top_on_the_structures_mesh": -1.39, "parting_Ni1–N6_Å": 2.03, "forming_N6–H17_Å": 3.5, "bonded": "Ni to 4 Al; N to 1 Al; C to 1 Al; N to 2 Al; H to 1 Al"}, "top": {"eV_against_the_top_on_the_structures_mesh": 0.0, "parting_Ni1–N6_Å": 2.16, "forming_N6–H17_Å": 1.48, "bonded": "Ni to 4 Al and 1 Ni; N to 1 Al; C to 1 Al; N to 2 Al"}, "after": {"eV_against_the_top_on_the_structures_mesh": -0.59, "parting_Ni1–N6_Å": 2.77, "forming_N6–H17_Å": 1.04, "bonded": "Ni to 4 Al and 1 Ni; N to 1 Al; C to 1 Al; N to 2 Al"}}, "at_the_top": {"bonds_to_the_slab_Å": {"Ni1–Al(s)": [2.34, 2.37, 2.37, 2.41], "Ni1–Ni(s)": [2.67], "N6–Al(s)": [2.01], "C7–Al(s)": [2.16], "N12–Al(s)": [1.95, 2.13]}, "own_bonds_Å": {"Ni1–N6": 2.16, "C2–N6": 1.48, "N6–C7": 1.53, "C7–C8": 1.53, "C7–N12": 1.5, "N12–C13": 1.48, "Ni1–H17": 1.55}, "bader_charge_e": -3.31, "bader_charges_e": {"Ni1": -1.4, "C2": 0.29, "N6": -1.11, "C7": -0.01, "C8": 0.02, "N12": -1.45, "C13": 0.28}, "work_function_eV": {"clean": 4.22, "with_it": 3.68}, "d_band_centre_of_the_bonded_atoms_when_clean_eV": -1.98, "largest_move_of_a_slab_atom_Å": 0.22, "wavenumbers_cm-1": "1150i 114 130 133 165 177 187 193 242 259 263 267 293 332 351 370 388 492 540 601 664 700 783 984 1006 1020 1057 1070 1094 1100 1133 1158 1351 1384 1388 1418 1426 1429 1440 1446 1456 1700 2903 2911 2916 2969 2977 2979 2986 3011 3015", "structure_Å": "Ni1 0.00 0.00 1.22; C2 -2.54 -0.91 2.82; H3 -2.46 -0.56 3.85; H4 -3.58 -1.18 2.60; H5 -1.92 -1.82 2.71; N6 -2.06 0.10 1.85; C7 -2.89 1.38 1.77; C8 -3.70 1.64 3.03; H9 -4.23 2.60 2.92; H10 -4.47 0.87 3.18; H11 -3.10 1.70 3.95; N12 -1.96 2.52 1.46; C13 -1.39 3.19 2.66; H14 -0.89 2.47 3.32; H15 -0.63 3.91 2.32; H16 -2.16 3.74 3.23; H17 -0.77 0.45 2.49; Ni(s) 0.07 -0.01 -1.45; Al(s) -1.92 -0.50 -0.07; Al(s) 0.52 -2.05 0.06; Al(s) 2.05 0.36 0.15; Al(s) -0.45 2.01 0.06; Al(s) -4.19 1.15 0.06; Al(s) -2.68 3.55 -0.03"}}, "run_times": ["a search for a fragment's poses with the learned potential PET-MAD (100 atoms): 918 s on 16 vCPUs (Intel Xeon).", "a search for a step's saddles with the learned potential PET-MAD (101 atoms): 3,924 s on 16 vCPUs (AMD EPYC).", "rev-vdW-DF2 search for a saddle and its ends in our DFT code, with the learned potential PET-MAD choosing the steps (101 atoms): 1,247 s on 16 vCPUs (Intel Xeon).", "rev-vdW-DF2 relaxation of a slab in our DFT code (84 atoms): 53 s on 16 vCPUs (Intel Xeon).", "rev-vdW-DF2 single point on a slab in our DFT code, with a search for lower electronic states, 3 runs (84 to 101 atoms): 37 to 525 s each on 16 vCPUs (AMD EPYC, Intel Xeon).", "r²SCAN+rVV10 single point on a slab in our DFT code, with a search for lower electronic states, 2 runs (84 to 101 atoms): 130 to 367 s each on 16 vCPUs (AMD EPYC, Intel Xeon).", "optB88-vdW single point on a slab in our DFT code, with a search for lower electronic states, 2 runs (84 to 101 atoms): 54 to 73 s each on 16 vCPUs (AMD EPYC, Intel Xeon).", "RPBE single point on a slab in our DFT code, with a search for lower electronic states, 2 runs (84 to 101 atoms): 44 to 101 s each on 16 vCPUs (Intel Xeon).", "searches for saddles and their ends with a learned potential, and not DFT (101 atoms): 22 s on one shared H100.", "rev-vdW-DF2 force constants of an adsorbate by finite differences in our DFT code, 3 runs (101 atoms): 527 to 703 s each on 16 vCPUs (AMD EPYC, Intel Xeon)."]}